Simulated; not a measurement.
{"formula": "BiOCl", "space_group": "P4/nmm", "property": "self-trapping of a carrier as a small polaron", "of": {"carrier": "hole"}, "method": {"name": "r²SCAN+rVV10 supercell at one k-point, searched from several distortions in PBEsol, with the carrier's self-interaction avoided by taking its energy from an orbital of the distorted, neutral cell and its forces from a run with a twentieth of it, and corrected for the cell's size", "program": "VASP 6.6.1, with our DFT code for the permittivities, and pydefect 0.10.1 for the correction", "known_error": "In 34 cases in oxides and halides, of which only three were free holes, it agreed with measurement on whether a carrier traps itself."}, "notes": ["The values leave out spin–orbit coupling.", "The remaining notes are on the crystal's structure and ground state.", "Without spin–orbit coupling, a wide gap in r²SCAN+rVV10 of an oxide of Bi is typically within about 10% of the measured edge of absorption.", "With spin–orbit coupling a gap in r²SCAN+rVV10 is usually too narrow, so it needn't be nearer the real one than the gap without."], "caution": "Some of these results are doubtful; see the notes after them.", "values": {"trapping_energy_eV": null}, "structure": {"origin_choice": 2, "cell": {"a": 3.887, "c": 7.377}, "sites": [["Bi", "2c", 0.25, 0.25, 0.17], ["O", "2a", 0.75, 0.25, 0], ["Cl", "2c", 0.25, 0.25, 0.6492]], "relaxed_in": "r²SCAN+rVV10", "starting_structure": "a measured one from the Crystallography Open Database"}, "ground_state": {"method": "r²SCAN+rVV10", "program": "our DFT code", "energy_above_hull_meV_per_atom": 0, "magnetic_order": "none"}, "notes_on_the_results": {"notes": ["The supercell has 48 atoms, and its images lie 10.7 Å apart. In that cell, at one mean-value k-point, away from Γ, VASP relaxed five starting distortions with PBEsol, and then with r²SCAN+rVV10 the two lowest that stayed localised. In r²SCAN+rVV10, at that k-point, the undistorted cell's highest filled orbital is 54% on O, 23% on Cl and 22% on Bi, counting only what lies within spheres about the atoms. The hole's level is the energy of the highest filled orbital of the distorted, neutral cell.", "The numbers below aren't settled, and the hole may not be trapped at all, since it is spread over many atoms, and bound only by the correction for the cell's size.", "The hole may trap itself, but gains only 0.14 eV over a free one at the valence-band top, which is within this method's error. Its level lies 0.68 eV above that edge, and the distortion costs 0.54 eV of that.", "22% of its orbital is on one Bi, with 28% in all on two Cl and 28% in all on four O nearby. The Bi's 4 bonds to O, of 2.31 Å, shorten by 0.06 Å, and its 4 bonds to Cl, of 3.05 Å, shorten by between 0.02 and 0.08 Å.", "These energies already include pydefect's correction for the cell's small size, mostly for the ions' polarisation beyond it. It lowers the hole's energy by 0.29 eV and deepens its level by 0.58 eV, but those parts depend on the supercell, and only the totals belong to the crystal. The correction uses a high-frequency permittivity of 4.7 to 6.0 by axis, and a static permittivity of 12 to 59 by axis.", "Other starting structures left the hole on a pair of Cl that were 3.53 Å apart, 0.01 eV higher (too little to tell which is truly lower).", "Hopping barrier: not settled, since at a hop's midpoint the carrier spreads too far for this cell to show whether it is still bound."]}, "run_times": {"this_property": ["Our DFT code, r²SCAN single point, 2 runs (6 atoms): 3 s (72 k-points) and 6 s (384 k-points) on 4 vCPUs (AMD EPYC).", "Our DFT code, r²SCAN single point with band energies, 4 runs (6 atoms, 72 k-points): from 4 s (bands at 10 k-points) to 7 s (bands at 51 k-points) on 4 vCPUs (AMD EPYC), summing to 22 s.", "Our DFT code, r²SCAN DFPT Γ-point phonons, permittivity and Born charges with their ground state (6 atoms, 72 k-points, further k-points of its own for the field's response): 26 s on 4 vCPUs (AMD EPYC).", "Our DFT code, r²SCAN DFPT Γ-point phonons with their ground state (6 atoms, 300 k-points): 18 s on 16 vCPUs (AMD EPYC).", "pydefect, finite-size charge corrections, 12 runs: 2 to 4 s each on 4 vCPUs, summing to 34 s."]}}